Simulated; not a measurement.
{"material": "amorphous B₀.₆Lu₀.₄O₁.₀₉N₀.₂₇ on SiGe", "family": "amorphous insulators on silicon, germanium and other cubic channels", "design": {"channel": "SiGe", "host": "B", "guest": "Lu", "share": 0.4, "nitrogen": 0.2}, "what": "one cell of amorphous B₀.₆Lu₀.₄O₁.₀₉N₀.₂₇", "formula": "Lu20B30N14O54", "method": "Quenched from the melt with the learned potential PET-MAD, which also gave the vibrations, and relaxed with its cell in r²SCAN (our DFT code). The gap with vibrations is from one snapshot, so its difference from the gap at rest is noisy. A gap is at Γ. It passes over one filled level for every 20 anions, and up to as many empty ones that are spread over fewer than ten atoms. The optical permittivity is from r²SCAN in VASP.", "check_against_measurements": {"summary": "This method failed its check, against internal photoemission from one group on 12 channels and photoemission from seven groups on silicon. Between channels, a change in the insulator's conduction edge over the channel's valence edge was 0.68 eV off (root mean square), where 0.5 was allowed and predicting no change gives 0.70. A change of insulator was 0.69 eV off for electrons, against 0.64, and 0.87 for holes, against 0.92. Without silica, both were about twice as far off as predicting no change. Against internal photoemission, the conduction edges of insulators other than silica lay 0.5 eV too low on silicon, on average, and 0.5 eV too high on germanium. Barriers for holes were 0.7 eV too high on average, and Al₂O₃'s and HfO₂'s on silicon 0.9 to 2.3 eV too high. Nine of the alloy channels weren't compared, SiGe among them. The channel's gap, which the barrier for electrons subtracts, is unchecked, as are the density, the permittivity and the bonds.", "properties": {}}, "caveats": ["By our own rule, a cell is partly crystallised if its cations' strongest Bragg peak is over half a perfect crystal's. Glassy ones have 0.15 to 0.4 of it, and some lie between.", "The hybrid's gaps of these glasses can miss those of real films by about 2 eV either way. Silica's is 9.9 eV against a measured 8.9 (Afanas'ev and Stesmans, 2000)."], "quench_ps": 14.1, "partly_crystallised": false, "density_g_cm3": 5.231, "optical_permittivity_zz": 2.989, "gap_ev": {"r2scan": 3.85, "hse06": 4.792, "dielectric_dependent_pbe0": 6.238, "dielectric_dependent_pbe0_with_vibrations": 6.16}, "cations": {"B": {"anions_around": 2.867, "median_bond_angstrom": 1.385}, "Lu": {"anions_around": 6.5, "median_bond_angstrom": 2.282}}, "largest_force_left_ev_angstrom": 0.052, "structure_from_learned_potential": {"lattice_angstrom": [[11.552, 0.0, 0.0], [0.0, 11.552, 0.0], [0.0, 0.0, 11.552]], "sites_fractional": [["O", 0.2022, 0.9283, 0.3725], ["O", 0.3411, 0.7383, 0.4165], ["Lu", 0.345, 0.4436, 0.6646], ["O", 0.7922, 0.7516, 0.5766], ["B", 0.4862, 0.9186, 0.1681], ["B", 0.5579, 0.5542, 0.6401], ["B", 0.8656, 0.8036, 0.3402], ["B", 0.7148, 0.2788, 0.509], ["O", 0.4524, 0.1036, 0.4345], ["Lu", 0.8506, 0.9844, 0.479], ["O", 0.0317, 0.94, 0.0379], ["B", 0.5302, 0.2331, 0.7494], ["Lu", 0.9177, 0.4769, 0.4057], ["N", 0.0756, 0.4022, 0.5292], ["B", 0.4009, 0.6971, 0.8214], ["Lu", 0.0828, 0.0192, 0.2659], ["B", 0.6537, 0.8279, 0.3043], ["O", 0.2622, 0.511, 0.5066], ["O", 0.8122, 0.122, 0.3589], ["B", 0.1232, 0.3026, 0.5909], ["O", 0.4759, 0.572, 0.5548], ["B", 0.735, 0.6473, 0.3504], ["O", 0.8382, 0.521, 0.1089], ["B", 0.8901, 0.683, 0.5841], ["O", 0.3247, 0.0961, 0.7862], ["O", 0.0874, 0.5825, 0.4213], ["B", 0.9172, 0.957, 0.0743], ["Lu", 0.5651, 0.4816, 0.9112], ["O", 0.5257, 0.4927, 0.732], ["O", 0.0554, 0.8261, 0.8627], ["O", 0.5853, 0.2837, 0.84], ["O", 0.8046, 0.3374, 0.5442], ["O", 0.6398, 0.7072, 0.3186], ["B", 0.8178, 0.0324, 0.7117], ["O", 0.1894, 0.4967, 0.0908], ["O", 0.8616, 0.2957, 0.8246], ["N", 0.9786, 0.2218, 0.2642], ["O", 0.3307, 0.6303, 0.7465], ["O", 0.809, 0.0431, 0.831], ["B", 0.0215, 0.1266, 0.685], ["Lu", 0.731, 0.2124, 0.9203], ["B", 0.5182, 0.1885, 0.1888], ["Lu", 0.1404, 0.7686, 0.4303], ["Lu", 0.3862, 0.9307, 0.3797], ["N", 0.5655, 0.8972, 0.2598], ["O", 0.5867, 0.7884, 0.5863], ["O", 0.9925, 0.7516, 0.5844], ["O", 0.1859, 0.7853, 0.6188], ["B", 0.7485, 0.5103, 0.0316], ["N", 0.4154, 0.416, 0.0033], ["Lu", 0.2795, 0.5325, 0.9343], ["B", 0.1453, 0.4975, 0.4838], ["Lu", 0.3866, 0.7426, 0.5974], ["N", 0.1672, 0.3118, 0.1872], ["O", 0.2049, 0.1054, 0.1634], ["O", 0.5529, 0.4577, 0.3304], ["O", 0.7266, 0.5449, 0.4065], ["O", 0.1035, 0.0572, 0.7298], ["B", 0.0864, 0.7318, 0.6561], ["B", 0.0538, 0.3159, 0.2382], ["O", 0.7482, 0.1753, 0.0927], ["Lu", 0.8309, 0.3218, 0.1611], ["O", 0.4356, 0.6446, 0.919], ["B", 0.6653, 0.4516, 0.3455], ["O", 0.9124, 0.0774, 0.6529], ["O", 0.7506, 0.3775, 0.3134], ["N", 0.6212, 0.2221, 0.4846], ["O", 0.2391, 0.2707, 0.6001], ["O", 0.9985, 0.4261, 0.2409], ["Lu", 0.929, 0.4034, 0.6773], ["O", 0.9992, 0.0866, 0.4233], ["N", 0.8086, 0.944, 0.0206], ["N", 0.2227, 0.923, 0.9445], ["B", 0.9277, 0.154, 0.3515], ["B", 0.927, 0.3609, 0.9001], ["O", 0.4477, 0.2903, 0.6861], ["O", 0.4207, 0.8092, 0.7808], ["B", 0.2244, 0.4275, 0.1814], ["O", 0.5479, 0.1191, 0.7163], ["O", 0.7412, 0.98, 0.6411], ["N", 0.7651, 0.8759, 0.3382], ["O", 0.6653, 0.6054, 0.638], ["Lu", 0.3841, 0.1371, 0.606], ["B", 0.6783, 0.7157, 0.5985], ["B", 0.5521, 0.1636, 0.4006], ["Lu", 0.0111, 0.5125, 0.0453], ["B", 0.5829, 0.9075, 0.9636], ["B", 0.1058, 0.8983, 0.9531], ["B", 0.7625, 0.9537, 0.9112], ["O", 0.8499, 0.6821, 0.3361], ["O", 0.9556, 0.3296, 0.01], ["N", 0.5801, 0.1591, 0.2779], ["Lu", 0.4023, 0.5534, 0.374], ["B", 0.4323, 0.3152, 0.0485], ["O", 0.9715, 0.8465, 0.3693], ["N", 0.0417, 0.2481, 0.6711], ["B", 0.1949, 0.213, 0.1137], ["N", 0.4548, 0.2095, 0.094], ["N", 0.5128, 0.9357, 0.0474], ["O", 0.7145, 0.3928, 0.0072], ["O", 0.2396, 0.406, 0.8078], ["O", 0.1096, 0.644, 0.9491], ["B", 0.0793, 0.7097, 0.8591], ["Lu", 0.7277, 0.0299, 0.2033], ["O", 0.076, 0.661, 0.7485], ["O", 0.9668, 0.4648, 0.8591], ["O", 0.2968, 0.4671, 0.2614], ["Lu", 0.331, 0.0425, 0.0335], ["O", 0.9156, 0.9913, 0.1883], ["O", 0.6899, 0.5945, 0.9803], ["Lu", 0.2433, 0.9344, 0.7611], ["Lu", 0.1974, 0.2258, 0.8126], ["Lu", 0.5634, 0.9362, 0.7039], ["O", 0.387, 0.9385, 0.5942], ["O", 0.3738, 0.9482, 0.1956], ["O", 0.8958, 0.5684, 0.582], ["O", 0.2196, 0.2136, 0.997], ["N", 0.6532, 0.9043, 0.8714]]}, "structure_after_r2scan": {"lattice_angstrom": [[11.537, -0.071, -0.022], [-0.071, 11.536, -0.348], [-0.022, -0.348, 11.659]], "sites_fractional": [["O", 0.2023, 0.9076, 0.368], ["O", 0.3339, 0.7286, 0.4261], ["Lu", 0.3416, 0.4377, 0.6618], ["O", 0.7884, 0.7411, 0.5755], ["B", 0.4929, 0.9209, 0.1844], ["B", 0.5518, 0.5519, 0.6419], ["B", 0.8657, 0.8016, 0.336], ["B", 0.7198, 0.2672, 0.4967], ["O", 0.4496, 0.0935, 0.4336], ["Lu", 0.8579, 0.9958, 0.4643], ["O", 0.0491, 0.9056, 0.0613], ["B", 0.5299, 0.2398, 0.7388], ["Lu", 0.9164, 0.451, 0.402], ["N", 0.0744, 0.3948, 0.5376], ["B", 0.3966, 0.703, 0.8262], ["Lu", 0.0905, 0.9909, 0.2578], ["B", 0.6544, 0.8223, 0.3096], ["O", 0.2605, 0.4994, 0.5062], ["O", 0.8188, 0.1258, 0.3505], ["B", 0.1239, 0.2976, 0.5953], ["O", 0.4685, 0.5684, 0.5598], ["B", 0.739, 0.6426, 0.3522], ["O", 0.8321, 0.5236, 0.1047], ["B", 0.8858, 0.673, 0.5803], ["O", 0.3217, 0.1041, 0.78], ["O", 0.0847, 0.5672, 0.4271], ["B", 0.9314, 0.9479, 0.0698], ["Lu", 0.5597, 0.4838, 0.9087], ["O", 0.518, 0.4973, 0.7339], ["O", 0.0824, 0.8294, 0.8655], ["O", 0.5754, 0.2946, 0.8351], ["O", 0.8112, 0.329, 0.5284], ["O", 0.6431, 0.7033, 0.3296], ["B", 0.8265, 0.0301, 0.7036], ["O", 0.1798, 0.489, 0.0771], ["O", 0.8443, 0.2964, 0.8149], ["N", 0.9592, 0.269, 0.2898], ["O", 0.3238, 0.6332, 0.7516], ["O", 0.8256, 0.0446, 0.8223], ["B", 0.0253, 0.1259, 0.6922], ["Lu", 0.7167, 0.2105, 0.9115], ["B", 0.5234, 0.1977, 0.1953], ["Lu", 0.1358, 0.7549, 0.4337], ["Lu", 0.3866, 0.914, 0.3853], ["N", 0.5544, 0.8806, 0.2778], ["O", 0.5849, 0.7803, 0.5983], ["O", 0.989, 0.7437, 0.58], ["O", 0.1808, 0.7858, 0.6237], ["B", 0.7455, 0.5101, 0.0251], ["N", 0.416, 0.4305, 0.0155], ["Lu", 0.2807, 0.5376, 0.9361], ["B", 0.1423, 0.4862, 0.4886], ["Lu", 0.3829, 0.7393, 0.6053], ["N", 0.1587, 0.321, 0.193], ["O", 0.1978, 0.1122, 0.178], ["O", 0.5433, 0.4561, 0.3351], ["O", 0.7315, 0.537, 0.3963], ["O", 0.0971, 0.0594, 0.7509], ["B", 0.0804, 0.7309, 0.6555], ["B", 0.0458, 0.3392, 0.2398], ["O", 0.7471, 0.1716, 0.0812], ["Lu", 0.8267, 0.3288, 0.1503], ["O", 0.4355, 0.6533, 0.9204], ["B", 0.6568, 0.447, 0.339], ["O", 0.9219, 0.0717, 0.6436], ["O", 0.7297, 0.3656, 0.2966], ["N", 0.6253, 0.2065, 0.4825], ["O", 0.2397, 0.2657, 0.5931], ["O", 0.9963, 0.4495, 0.2252], ["Lu", 0.9267, 0.4003, 0.6726], ["O", 0.0104, 0.0937, 0.3976], ["N", 0.8355, 0.9328, 0.9983], ["N", 0.235, 0.9412, 0.9581], ["B", 0.9336, 0.166, 0.344], ["B", 0.9172, 0.3586, 0.8899], ["O", 0.4554, 0.2913, 0.6664], ["O", 0.4162, 0.8148, 0.788], ["B", 0.2129, 0.4359, 0.1742], ["O", 0.5496, 0.1236, 0.7124], ["O", 0.7442, 0.9805, 0.634], ["N", 0.7679, 0.8761, 0.3275], ["O", 0.662, 0.5965, 0.6355], ["Lu", 0.3768, 0.1334, 0.6031], ["B", 0.6759, 0.7066, 0.6009], ["B", 0.5502, 0.1508, 0.3996], ["Lu", 0.0042, 0.5182, 0.0377], ["B", 0.5933, 0.936, 0.9782], ["B", 0.1257, 0.8941, 0.9675], ["B", 0.777, 0.9633, 0.9034], ["O", 0.8518, 0.6815, 0.3377], ["O", 0.9489, 0.329, 0.997], ["N", 0.5759, 0.1467, 0.2769], ["Lu", 0.3928, 0.5492, 0.3785], ["B", 0.4386, 0.3345, 0.0624], ["O", 0.9738, 0.8479, 0.3629], ["N", 0.0467, 0.2463, 0.6787], ["B", 0.1891, 0.217, 0.1268], ["N", 0.4623, 0.2293, 0.1039], ["N", 0.5408, 0.9553, 0.0762], ["O", 0.7041, 0.3922, 0.0059], ["O", 0.2499, 0.4014, 0.8119], ["O", 0.1102, 0.6447, 0.944], ["B", 0.0854, 0.7099, 0.8562], ["Lu", 0.7307, 0.0336, 0.1936], ["O", 0.0663, 0.663, 0.7455], ["O", 0.9617, 0.4616, 0.8537], ["O", 0.2833, 0.4897, 0.2508], ["Lu", 0.3409, 0.0561, 0.0615], ["O", 0.92, 0.0053, 0.1762], ["O", 0.697, 0.5922, 0.9665], ["Lu", 0.2431, 0.9381, 0.774], ["Lu", 0.1958, 0.2263, 0.8308], ["Lu", 0.5669, 0.9416, 0.7038], ["O", 0.3919, 0.9338, 0.595], ["O", 0.3769, 0.9482, 0.2017], ["O", 0.892, 0.5585, 0.5792], ["O", 0.2233, 0.2122, 0.0132], ["N", 0.6517, 0.9438, 0.8791]]}, "run_times": ["r²SCAN and HSE06 on the channel's crystal in our DFT code (8 atoms): 40 s on 16 vCPUs (AMD EPYC).", "melt, quench and vibrations of the glass with PET-MAD, 6 runs (118 atoms): 3,430 to 3,648 s each on 4 vCPUs (AMD EPYC).", "r²SCAN relaxation of the glass in our DFT code, 6 runs (118 atoms): 251 to 971 s each on 16 vCPUs (AMD EPYC, Intel Xeon).", "levels of the glass in our DFT code, once with HSE06 and twice with dielectric-dependent PBE0, 6 runs (118 atoms): 311 to 1,486 s each on 16 vCPUs (AMD EPYC, Intel Xeon).", "melt and quench of the insulator on the channel with PET-MAD, 10 runs (244 atoms): 1,081 to 1,973 s each on 16 vCPUs (AMD EPYC, Intel Xeon).", "r²SCAN relaxation of the stack in our DFT code, 10 runs (244 atoms): 252 to 911 s each on 16 vCPUs (AMD EPYC, Intel Xeon)."]}